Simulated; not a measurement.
{"formula": "Na3Er2SbTe6", "space_group": "C2/m", "property": "refractive index and optical absorption", "method": {"name": "r²SCAN+rVV10 by independent particles, moved to HSE06's gap, without excitons, local fields, phonons or spin–orbit coupling", "program": "our DFT code", "known_error": "We have no test with 4f electrons held in the core, and in our tests on 54 other crystals with direct gaps over 1.2 eV, it missed the refractive index measured below the gap by 3% on average."}, "notes": ["If p, d or f levels of Sb and Te form a band edge, spin–orbit coupling mixes them, which can shrink the spread between polarisations. The 4f electrons of Er are held in the core, so every transition from or to them is missing, and the real crystal can absorb light below these onsets.", "The onsets share the error of HSE06's gap. In our tests on six semiconductors with 4f electrons in the core, HSE06's gap was narrower than the measured one, mostly an edge of absorption, by 0.35 eV on average and by up to 0.6.", "Coordinates of k are in the reciprocal axes of the conventional cell.", "The remaining notes are on the crystal's structure and ground state.", "Er is calculated as trivalent, with its 4f electrons held in the core, so their moment and levels are left out. Its PAW file is pslibrary's, regenerated with an added f projector that was set by agreement with VASP.", "The gap in r²SCAN+rVV10 is usually too narrow, but the 4f levels that are left out, above all Pr's and Tb's, can really lie inside a wide gap, and make the real one narrower still.", "With spin–orbit coupling a gap in r²SCAN+rVV10 is usually too narrow, so it needn't be nearer the real one than the gap without.", "The ground state's values with spin–orbit coupling are our DFT code's without it, plus the changes that VASP finds in r²SCAN, since our DFT code can't add it with our PAW files that hold 4f electrons in the core."], "caution": "Some of these results are doubtful; see the notes after them.", "structure": {"cell": {"a": 7.586, "b": 13.136, "c": 7.827, "beta": 108.83}, "sites": [["Na", "2a", 0, 0, 0], ["Na", "4g", 0, 0.3371, 0], ["Er", "4h", 0, 0.1671, 0.5], ["Sb", "2d", 0, 0.5, 0.5], ["Te", "4i", 0.2429, 0, 0.7312], ["Te", "8j", 0.2446, 0.3332, 0.7329]], "relaxed_in": "r²SCAN+rVV10", "starting_structure": "a calculated one from the Alexandria database"}, "values": {"refractive_index_at_long_wavelengths": 2.95, "electronic_permittivity": 8.72, "refractive_index_at_589_nm": 3.55, "refractive_index_at_589_nm_by_polarisation": {"perpendicular to the ab plane": 3.17, "along b": 3.71, "along a": 3.74}, "birefringence_at_long_wavelengths": 0.267, "birefringence_at_589_nm": 0.567, "abbe_number": null, "onset_of_direct_absorption_at_1_per_μm_eV": 2.42, "onset_above_band_gap_eV": 0.1, "onset_of_direct_absorption_at_10_per_μm_eV": 2.49, "direct_absorption_at_589_nm_per_μm": 0, "efficiency_of_an_ideal_solar_cell_0.5_μm_thick_by_direct_absorption_percent": 13.3}, "ground_state": {"method": "r²SCAN+rVV10", "program": "our DFT code", "energy_above_hull_meV_per_atom": 4, "magnetic_order_without_4f_moments": "none"}, "notes_on_the_results": {"notes": ["Every transition is moved up by 0.30 eV, which makes the least direct gap 2.42 eV, as in HSE06. The band gap in HSE06 is 2.32 eV, and without phonons nothing is absorbed between the two.", "The transition across r²SCAN+rVV10's least direct gap, at a point near k = (0.23, 0, 0.33), is allowed: its Kane energy 2|p|²/m is 2.45 eV, as a mean over polarisations.", "Some polarisation reaches 1 per μm at 2.42 eV, and at 2.60 eV all of them do, a spread of 0.18 eV. The first polarisation lies at 7° from a and the last nearly perpendicular to the ab plane, 87° apart.", "Up to 9 eV, the mean ε₂, smoothed by 0.1 eV, has peaks of 13 at 2.9 eV and 18 at 3.6 eV.", "The mean index rises by 0.9459 from 656 to 486 nm, for an Abbe number of 2.7, which doesn't count, since the crystal absorbs at or near those wavelengths.", "Sunlight (AM1.5G) offers 8.7 mA/cm² above the band gap of 2.32 eV, of which a film 500 nm thick on a mirror, with no reflection at its front, absorbs 7.2 by direct transitions. With only the radiative loss of a perfect absorber with that gap, a film's efficiency would be 13.3%.", "Spin–orbit coupling, which is left out, narrows the least direct gap by an estimated 0.17 eV, and may move the onsets by as much.", "The remaining notes are on the crystal's structure and ground state.", "The ground state's band edges weren't searched for again with spin–orbit coupling, so its gap with that may be too wide."]}, "run_times": {"this_property": ["Our DFT code, HSE06 single point with band energies (12 atoms, 3×3×3 k-mesh, bands at 10 k-points): 3.4 min on 16 vCPUs (Intel Xeon).", "Our DFT code, r²SCAN+rVV10 single point with independent-particle optics (12 atoms, 60 k-points, 155 bands, k·p interpolation between the k-points): 3.7 min on 4 vCPUs (Intel Xeon).", "Our DFT code, r²SCAN+rVV10 single point with independent-particle optics (12 atoms, 60 k-points, 1 k-point for the optics, 34 empty bands): 63 s on 4 vCPUs (Intel Xeon).", "Together these used 74 vCPU-minutes."]}}